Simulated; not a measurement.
{"formula": "BaSr4Ir", "space_group": "C2/c", "property": "relaxed structure and formation energy", "method": {"name": "r²SCAN", "program": "our DFT code", "known_error": "On alloys and other crystals with few anions or none in our tests, it missed measured formation enthalpies by 0.05 eV per atom and volumes by 1.5% on average. Its competing phases and elements may have used any of our builds. Put on one zero, their energies agreed within 0.13 meV per atom in nine of ten, but about one magnetic run in fifty ended in another state."}, "notes": ["A learned potential took the relaxation's first steps, and DFT finished it. No distortion of lower symmetry was looked for, except any that an order of spins or orbitals brings, so the crystal may be unstable against one.", "The values with spin–orbit coupling rest on a further run, with no atom moved and the spins started along c. All the others leave it out. In our tests on six compounds, our DFT code and VASP differed by 0.01 eV per atom on average in the coupling's effect on the formation energy.", "The hull is built from a list of measured and predicted phases of these elements, in the same method. Most of those were relaxed by a learned potential and then loosely by DFT, which in a few left the potential's cell as it was.", "In our tests the cohesive energies of 22 transition metals missed by 0.4 eV per atom on average, and a compound carries its elements' errors in proportion.", "The states at the Fermi level are averaged over about 0.1 eV.", "A label such as Sr1 counts that element's sites, in the structure's order.", "The formation energy is relative to bcc Ba, fcc Sr (ferromagnetic in r²SCAN, unlike the real metal; the moments lower that metal by about 8 meV per Sr atom) and fcc Ir.", "Our list of phases has no other structure of this formula, so none was compared.", "r²SCAN can give a metal moments that are too large, or that the real one lacks, and can choose the wrong order."], "caution": "Some of these results are doubtful; see the notes after them.", "structure": {"cell": {"a": 20.944, "b": 7.738, "c": 7.929, "beta": 110.96}, "sites": [["Ba", "4e", 0, 0.1455, 0.25], ["Sr", "8f", 0.111, 0.3683, 0.9012], ["Sr", "8f", 0.2113, 0.0685, 0.6513], ["Ir", "4c", 0.25, 0.25, 0]], "relaxed_in": "r²SCAN", "before_relaxation": {"source": "a calculated one from the Alexandria database", "space_group": "C2/c", "cell": {"a": 19.192, "b": 7.429, "c": 8.3, "beta": 106.36}, "sites": [["Ba", "4e", 0, 0.0887, 0.25], ["Sr", "8f", 0.1064, 0.4086, 0.9449], ["Sr", "8f", 0.2053, 0.0749, 0.6622], ["Ir", "4c", 0.25, 0.25, 0]]}}, "values": {"formation_energy_eV_per_atom": -0.122, "energy_above_hull_meV_per_atom": 54, "cohesive_energy_eV_per_atom": 2.85, "band_gap_eV": 0.0, "states_at_fermi_level_per_eV_per_atom": 0.58, "unenhanced_sommerfeld_coefficient_mJ_per_K2_per_mol_of_atoms": 1.37, "density_g_per_cm3": 3.76, "volume_Å3_per_atom": 50.0, "magnetic_order": "ferromagnetic", "kind_of_order_is_decided_in_this_method": false, "net_moment_μB_per_formula_unit": 0.46, "formation_energy_with_spin_orbit_eV_per_atom": -0.099, "band_gap_with_spin_orbit_eV": 0.0, "dimensions_of_bonding": 3, "is_polar": false, "nearest_neighbours_Å": {"Sr–Ir": 2.88, "Ba–Sr": 4.36}, "neighbours": {"Ba": "8 Sr at 4.36 to 4.55 Å and 2 Ba at 4.56 Å", "Sr1": "1 Ir at 2.88 Å, 7 Sr at 4.09 to 4.46 Å and 3 Ba (1 at 4.36, 1 at 4.54 and 1 at 4.55 Å)", "Sr2": "2 Ir at 2.94 and 2.98 Å (139° apart), 9 Sr at 4.09 to 4.37 Å and 1 Ba at 4.47 Å", "Ir": "6 Sr (2 at 2.88, 2 at 2.94 and 2 at 2.98 Å) [octahedron]"}, "lowest_mixture_of_other_formulas": [{"formula": "Sr6Ir", "space_group": "Pnma", "share_of_atoms": 0.739, "formation_energy_eV_per_atom": -0.158, "structure_is_from": "Alexandria"}, {"formula": "Ba6Ir", "space_group": "Pnma", "share_of_atoms": 0.194, "formation_energy_eV_per_atom": -0.181, "structure_is_from": "Alexandria"}, {"formula": "SrIr", "space_group": "P6_3/mmc", "share_of_atoms": 0.067, "formation_energy_eV_per_atom": -0.361, "structure_is_by_analogy": true}], "energy_above_that_mixture_meV_per_atom": 54}, "notes_on_the_results": {"notes": ["A rougher run with slight opposed spins ended close enough in energy to parallel spins that those may not be the lowest, so the kind of order isn't decided.", "The crystal's relaxation moved far from the starting structure.", "Its states at the Fermi level have no value with spin–orbit coupling, since the ground state and the further runs with it and without it don't all have the same net moment, which may or may not be the coupling's doing."]}, "run_times": {"relaxation_and_ground_state": ["The learned potential PET-MAD, first guess at the structure, which DFT may not use (12 atoms): 14 s on 4 vCPUs (AMD EPYC).", "Our DFT code, r²SCAN single point, 2 runs (12 atoms): 20 s (60 k-points, light settings) and 55 s (16 k-points, spin-polarised) on 4 vCPUs (AMD EPYC).", "Our DFT code, r²SCAN single point, 8 runs (spin-polarised, light settings): from 16 s (12 atoms, 60 k-points) to 2.7 min (24 atoms, 36 k-points) on 16 vCPUs (AMD EPYC), summing to 8.7 min.", "Our DFT code, r²SCAN relaxation, 6 runs (12 atoms): from 18 s (75 k-points, 5 steps) to 2.5 min (75 k-points, spin-polarised, 10 steps) on 16 vCPUs (AMD EPYC), summing to 5.8 min.", "Our DFT code, r²SCAN single point with band energies (12 atoms, 147 k-points, bands at 137 k-points, spin-polarised): 92 s on 16 vCPUs (AMD EPYC).", "Our DFT code, r²SCAN single point with density of states (12 atoms, 32 k-points, 256-point k-mesh for the density of states, spin-polarised): 42 s on 16 vCPUs (AMD EPYC).", "Our DFT code, r²SCAN+SOC single point with density of states (12 atoms, 32 k-points, 256-point k-mesh for the density of states): 3.3 min on 16 vCPUs (AMD EPYC).", "Together these used 5.4 vCPU-hours."]}}